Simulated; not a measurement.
{"formula": "La2Pd4Zn3Ge", "space_group": "P-4m2", "property": "orbital make-up of the electronic states", "method": {"name": "r²SCAN, with Löwdin's projections of the states", "program": "our DFT code", "known_error": "In our tests on 61 crystals, our DFT code and VASP agreed within 0.05 eV on a centre and 1 point on a share nine times in ten, but another choice of orbitals often changes a share by 10 to 60% of itself, and typically moves a centre by 0.1 eV, or by 0.3 for an early metal's d and 0.7 for a metal's p."}, "notes": ["Our DFT code projects the states on free atoms' orbitals, made orthogonal by Löwdin's method, and our own script averages over energy, so counts and shares are approximate.", "A shell's centre is the mean energy of the middle 80% of its filled states, over all its element's atoms, and its marks are the means around their 10% and 90% points. Its count includes its share of the bonds, so a formally empty shell has one too.", "In our tests against measurement (in arXiv:1505.05245 and arXiv:2007.11150), r²SCAN put the d states of Zn and Cd 1.6 to 3.2 eV too high.", "Energies are from the Fermi level, and states are counted down to −12 eV, or −17 for La 5d, Zn 3d, Ge 4s and Ge 4p. A shell may have gaps between its marks, so its centre is a mean and needn't be a level. Weight in a distant band can pull a mark far out, and the centre too.", "Densities of states are of both spins, and are converged to about 5%, except beside narrow peaks and in dips. Those at the Fermi level are averaged over about 0.1 eV, so beside a steep edge they take in its tail.", "The rest of the states lies in shells that aren't named, such as most elements' outer s, or in no orbital, as between the atoms. Most metals' empty p shells aren't projected on, so their neighbours' counts and shares take in part of that weight.", "The d shell of La is wide enough to take in part of the neighbours' states, so its weight in the filled states and at the Fermi level can be too high.", "The f shell of La is empty in the free atom, so its count is mixed in from other states, and its weight in the filled states and at the Fermi level depends much on the projection."], "values": {"filled_shells": {"La 5d": {"electrons_per_atom": 2.2, "centre_eV": -2.46, "lower_mark_eV": -6.1, "upper_mark_eV": -0.2}, "La 4f": {"electrons_per_atom": 0.2, "centre_eV": -1.93, "lower_mark_eV": -4.8, "upper_mark_eV": -0.2}, "Pd 4d": {"electrons_per_atom": 9.4, "centre_eV": -3.27, "lower_mark_eV": -4.8, "upper_mark_eV": -2.2}, "Zn 3d": {"electrons_per_atom": 10.0, "centre_eV": -7.31, "lower_mark_eV": -7.6, "upper_mark_eV": -6.9}, "Ge 4s": {"electrons_per_atom": 1.4, "centre_eV": -8.76, "lower_mark_eV": -9.8, "upper_mark_eV": -3.0}, "Ge 4p": {"electrons_per_atom": 3.1, "centre_eV": -2.88, "lower_mark_eV": -5.5, "upper_mark_eV": -0.4}}, "states_at_the_fermi_level_per_eV_per_atom": 0.49, "mean_states_per_eV_per_atom_in_ranges_from_the_fermi_level": {"−1.5 to 0 eV": 0.43, "−0.3 to 0 eV": 0.49, "0 to 0.3 eV": 0.5, "0 to 1.5 eV": 0.57}, "shares_at_the_fermi_level_percent": {"La 5d": 39, "Pd 4d": 14, "Ge 4p": 10, "La 4f": 4, "the rest": 32}, "states_at_the_fermi_level_per_eV_per_atom_of_its_element": {"La 5d": 0.95, "La 4f": 0.092, "Pd 4d": 0.17, "Zn 3d": 0.008, "Ge 4s": 0.014, "Ge 4p": 0.51}}, "structure": {"cell": {"a": 4.502, "c": 9.599}, "sites": [["La", "2g", 0, 0.5, 0.2439], ["Pd", "1a", 0, 0, 0], ["Pd", "1b", 0.5, 0.5, 0], ["Pd", "2g", 0, 0.5, 0.6176], ["Zn", "1c", 0.5, 0.5, 0.5], ["Zn", "2g", 0, 0.5, 0.8775], ["Ge", "1d", 0, 0, 0.5]], "relaxed_in": "r²SCAN", "starting_structure": "a calculated one from the Alexandria database"}, "ground_state": {"method": "r²SCAN", "program": "our DFT code", "energy_above_hull_meV_per_atom": 53, "magnetic_order": "none"}, "notes_on_the_results": {"notes": ["Within 1.5 eV of the Fermi level the density of states, per eV and atom and averaged over about 0.1 eV, is highest (0.76) at +0.70 eV. Within 1.5 eV of the Fermi level it is lowest (0.28) at −0.75 eV."]}, "run_times": {"this_property": ["Our DFT code, r²SCAN single point with density of states (10 atoms, 256 k-points, 1,575-point k-mesh for the density of states): 33 s on 16 vCPUs (AMD EPYC)."]}}